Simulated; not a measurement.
{"formula": "La2MgMoO6", "space_group": "P-1", "property": "relaxed structure and formation energy", "method": {"name": "r²SCAN+U (U = 2.7 eV on Mo)", "program": "our DFT code", "known_error": "On oxides and halides with a U in our tests, it missed measured formation enthalpies by 0.03 eV per atom and volumes by 1% on average. Its competing phases and elements may have used any of our builds. Put on one zero, their energies agreed within 0.13 meV per atom in nine of ten, but about one magnetic run in fifty ended in another state."}, "notes": ["A learned potential took the relaxation's first steps, and DFT finished it. No distortion of lower symmetry was looked for, except any that an order of spins or orbitals brings, so the crystal may be unstable against one.", "The hull is built from a list of measured and predicted phases of these elements, in the same method. Most of those were relaxed by a learned potential and then loosely by DFT, which in a few left the potential's cell as it was.", "The energies of the metals with a U, and of O₂, F₂ and Cl₂, each have a shift that is fitted to measured formation enthalpies.", "A label such as O1 counts that element's sites, in the structure's order.", "The formation energy is relative to double hcp La, hcp Mg, Mo's fitted energy and O₂'s fitted energy.", "In r²SCAN+U, our DFT code puts Mo₂O₃, of which our lists have no measured sample, 0.2 eV per Mo below a mixture of Mo and MoO₂, with the metal at its fitted energy. VASP, whose U acts on other orbitals, puts it 0.1 eV above. So the energy of a reaction in which trivalent Mo changes its valence is unsure by a few tenths of an eV per Mo, which can bear on the energy above the hull. The U also works against Mo–Mo bonds, and removes the pairs of MoO₂'s measured structure.", "Its gap is called direct or indirect in the zone of the magnetic cell, which is twice as large as the crystal's primitive cell and folds its bands.", "The gap in r²SCAN+U may be too narrow, but a U on Mo or W can also open a gap in a crystal that is really a metal.", "r²SCAN+U can choose the wrong magnetic order, or give one to a crystal that really has none.", "With a U, an order of the d orbitals can distort a crystal far more than it really does."], "caution": "Some of these results are doubtful; see the notes after them.", "values": {"formation_energy_eV_per_atom": -3.183, "energy_above_hull_meV_per_atom": 0, "band_gap_eV": 1.56, "gap_is_direct": false, "least_direct_gap_eV": 1.57, "density_g_per_cm3": 6.47, "volume_Å3_per_atom": 12.68, "magnetic_order": "antiferromagnetic", "kind_of_order_is_decided_in_this_method": true, "net_moment_μB_per_formula_unit": 0.0, "dimensions_of_bonding": 3, "is_polar": false, "nearest_neighbours_Å": {"Mo–O": 2.0, "Mg–O": 2.05, "La–O": 2.39}, "neighbours": {"La": "12 O at 2.39 to 3.31 Å [distorted LaO₁₂ cuboctahedron]", "Mg": "6 O (4 at 2.05 and 2 at 2.10 Å) [MgO₆ octahedron]", "Mo": "6 O (2 at 2.00, 2 at 2.01 and 2 at 2.08 Å) [MoO₆ octahedron, angles 86 to 94°]", "O1": "1 Mo at 2.00 Å, 1 Mg at 2.05 Å and 3 La (1 at 2.48, 1 at 2.55 and 1 at 3.12 Å)", "O2": "1 Mg at 2.05 Å, 1 Mo at 2.08 Å and 4 La (2 at 2.45 to 2.49 and 2 at 3.14 to 3.18 Å)", "O3": "1 Mo at 2.01 Å, 1 Mg at 2.10 Å and 3 La (1 at 2.39, 1 at 2.84 and 1 at 2.90 Å)"}, "shortest_distances_of_other_pairs_Å": {"La–Mg": 3.4, "La–Mo": 3.42, "La–La": 3.83, "Mg–Mo": 3.95}, "lowest_mixture_of_other_formulas": [{"formula": "La5Mo2O12", "space_group": "C2", "share_of_atoms": 0.633, "formation_energy_eV_per_atom": -3.273, "structure_is_by_analogy": true}, {"formula": "MgO", "space_group": "Fm-3m", "share_of_atoms": 0.2, "formation_energy_eV_per_atom": -3.047, "structure_is_from": "the Materials Project"}, {"formula": "LaMoO3", "space_group": "Pnma", "share_of_atoms": 0.167, "formation_energy_eV_per_atom": -2.956, "structure_is_by_analogy": true}], "energy_above_that_mixture_meV_per_atom": -8}, "structure": {"cell": {"a": 5.598, "b": 5.604, "c": 5.607, "alpha": 119.79, "beta": 118.8, "gamma": 90.17}, "sites": [["La", "2i", 0.2357, 0.7377, 0.4898], ["Mg", "1a", 0, 0, 0], ["Mo", "1e", 0.5, 0.5, 0], ["O", "2i", 0.1912, 0.3008, 0.9862], ["O", "2i", 0.1987, 0.3063, 0.4966], ["O", "2i", 0.3488, 0.8392, 0.0887]], "relaxed_in": "r²SCAN+U (U = 2.7 eV on Mo)", "before_relaxation": {"source": "a calculated one from the Materials Project", "space_group": "R-3", "cell": {"a": 5.748, "c": 13.674}, "sites": [["La", "6c", 0, 0, 0.2478], ["Mg", "3a", 0, 0, 0], ["Mo", "3b", 0, 0, 0.5], ["O", "18f", 0.0002, 0.4132, 0.7513]]}}, "notes_on_the_results": {"notes": ["The crystal's relaxation began in space group R-3 with 10 atoms in the primitive cell, and didn't keep that symmetry.", "Through its 12 O, La shares faces with 6 La, 4 Mg and 4 Mo, and corners with 12 La. Through its 6 O, Mg shares faces with 8 La, and corners with 6 Mo. Through its 6 O, Mo shares faces with 8 La, and corners with 6 Mg.", "Learned potentials relaxed some other structures of this formula and put them higher, and DFT didn't calculate them, so one may still be lower.", "Occupations of the d shells' natural orbitals, out of 1 for each spin, with U = 2.7 eV on Mo: Mo, majority 0.97 × 2, 0.38, 0.34, 0.27 and minority 0.34, 0.32, 0.22, 0.17 × 2.", "The electrons with a U may settle in several states, and this is the lowest that a search found in this cell. The orbitals with a U have less symmetry than the starting structure, and the atoms were free to follow."]}, "run_times": {"relaxation_and_ground_state": ["The learned potential PET-MAD, first guess at the structure, which DFT may not use (10 atoms): 9 s on 4 vCPUs (AMD EPYC).", "Our DFT code, r²SCAN+U single point (10 atoms, 80 k-points, spin-polarised): 11 s on 4 vCPUs (Intel Xeon 6975P-C).", "Our DFT code, r²SCAN+U search for the lowest filling of the orbitals, 3 runs (spin-polarised, light settings): from 12 s (20 atoms, 12 k-points) to 77 s (10 atoms, 3×3×3 k-mesh) on 4 vCPUs, summing to 2.2 min.", "Our DFT code, r²SCAN+U single point, 9 runs (spin-polarised): from 9 s (20 atoms, 24 k-points, light settings) to 41 s (10 atoms, 80 k-points) on 4 vCPUs, summing to 2.9 min.", "Our DFT code, r²SCAN+U single point, 2 runs (spin-polarised): 5 s (20 atoms, 32 k-points, light settings) and 8 s (10 atoms, 4×4×4 k-mesh) on 16 vCPUs.", "Our DFT code, r²SCAN+U relaxation, 4 runs (10 atoms, spin-polarised): from 39 s (4×4×4 k-mesh, 7 steps) to 97 s (4×4×4 k-mesh, 12 steps) on 4 vCPUs, summing to 4.3 min.", "Our DFT code, r²SCAN+U relaxation (10 atoms, 7×7×7 k-mesh, spin-polarised, 2 steps): 35 s on 16 vCPUs (Intel Xeon).", "Our DFT code, r²SCAN+U relaxation (10 atoms, 392 k-points, spin-polarised, 2 steps): 5 s on one H100 GPU.", "Our DFT code, r²SCAN+U single point (10 atoms, 4×4×4 k-mesh, light settings): 9 s on 4 vCPUs (AMD EPYC).", "Our DFT code, r²SCAN+U single point, 7 runs (20 atoms, spin-polarised): from 10 s (32 k-points, light settings) to 31 s (196 k-points) on 16 vCPUs, summing to 96 s.", "Our DFT code, r²SCAN+U single point with band energies (20 atoms, 196 k-points, bands at 142 k-points, spin-polarised): 68 s on 16 vCPUs (Intel Xeon Platinum 8259CL).", "Our DFT code, r²SCAN+U single point with band energies (20 atoms, 196 k-points, bands at 51 k-points, spin-polarised): 4 s on one H100 GPU.", "Together these used 96 vCPU-minutes and 8 s of an H100."]}}